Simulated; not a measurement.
{"formula": "K3Bi", "space_group": "P6_3/mmc", "property": "lattice thermal conductivity", "of": {"temperature_K": 300}, "method": {"name": "harmonic phonons by finite displacements in r²SCAN+rVV10", "program": "Our DFT code for the forces and phonopy 4.13 for the interpolation, with our own scripts for the force constants and sums", "known_error": "In our tests of r²SCAN, 11 of 136 crystals with a measured structure had an imaginary mode, and in 7 crystals whose lowest mode was at 20i to 73i cm⁻¹, VASP's lay within 9 cm⁻¹ of it."}, "notes": ["The vibrations are calculated without spin–orbit coupling, which can shift them with such heavy atoms.", "The remaining notes are on the crystal's structure and ground state.", "The ground state's two gaps alone don't show whether spin–orbit coupling has inverted the bands.", "Without spin–orbit coupling, the gap in r²SCAN+rVV10 of a compound of Pb, Bi or Po can be far wider than the real one, as it is in PbTe and Bi₂Te₃.", "With spin–orbit coupling a gap in r²SCAN+rVV10 is usually too narrow, unless the bands are inverted, so it needn't be nearer the real one than the gap without."], "caution": "Some of these results are doubtful; see the notes after them.", "values": {"conductivity_W_per_m_K": null}, "structure": {"cell": {"a": 6.127, "c": 10.858}, "sites": [["K", "2b", 0, 0, 0.25], ["K", "4f", "1/3", "2/3", 0.5827], ["Bi", "2c", "1/3", "2/3", 0.25]], "relaxed_in": "r²SCAN+rVV10", "starting_structure": "a measured one from the Crystallography Open Database"}, "ground_state": {"method": "r²SCAN+rVV10", "program": "our DFT code", "energy_above_hull_meV_per_atom": 0, "magnetic_order": "none"}, "notes_on_the_results": {"notes": ["No conductivity was calculated, since the Boltzmann equation needs every phonon to be real.", "There are imaginary modes at 1 of the 5 wavevectors that were calculated. The lowest calculated mode is 16i cm⁻¹ at K. It has 100% of its kinetic energy on K. K moves furthest. So the crystal would probably distort at 0 K, unless zero-point motion prevents it. Heat can make such a structure stable, which harmonic phonons can't show."]}, "run_times": {"this_property": ["Our DFT code, r²SCAN+rVV10 single point (8 atoms, 192 k-points): 18 s on 4 vCPUs (AMD EPYC).", "Our DFT code, r²SCAN+rVV10 single point, 20 runs: from 17 s (8 atoms, 192 k-points) to 61 s (24 atoms, 4×4×4 k-mesh) on 16 vCPUs (AMD EPYC), summing to 11 min.", "Our DFT code, r²SCAN DFPT permittivity and Born charges with their ground state (8 atoms, 144 k-points, further k-points of its own for the field's response): 30 s on 16 vCPUs (AMD EPYC).", "phonopy, phonon spectrum and thermal properties from given force constants (8 atoms): 1 s on 4 vCPUs (AMD EPYC).", "phonopy, phonon density of states from given force constants (8 atoms): 1 s on 4 vCPUs (AMD EPYC).", "Together these used 3.0 vCPU-hours."]}}